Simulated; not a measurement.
{"formula": "NiSc2GeO6", "space_group": "R3", "property": "relaxed structure and formation energy", "method": {"name": "r²SCAN+U (U = 2.4 eV on Ni)", "program": "dft", "known_error": "On oxides and halides with a U in our tests, it missed measured formation enthalpies by 0.03 eV per atom and volumes by 1% on average. Its competing phases and elements may have used any of our builds. Put on one zero, their energies agreed within 0.13 meV per atom in nine of ten, but about one magnetic run in fifty ended in another state."}, "notes": ["A learned potential took the relaxation's first steps, and DFT finished it. No distortion of lower symmetry was looked for, except any that an order of spins or orbitals brings, so the crystal may be unstable against one.", "The hull is built from a list of measured and predicted phases of these elements, in the same method. Most of those were relaxed by a learned potential and then loosely by DFT, which in a few left the potential's cell as it was.", "The energies of the metals with a U, and of O₂, F₂ and Cl₂, each have a shift that is fitted to measured formation enthalpies.", "A label such as Sc1 counts that element's sites, in the structure's order.", "Our list of phases has no other structure of this formula, so none was compared.", "Its gap is called direct or indirect in the zone of the magnetic cell, which is twice as large as the crystal's primitive cell and folds its bands.", "In our tests on oxides of divalent Mn or Ni, the gap in r²SCAN with a U was mostly too narrow, by up to 1.8 eV.", "r²SCAN+U can choose the wrong magnetic order, or give one to a crystal that really has none."], "values": {"formation_energy_eV_per_atom": -2.76, "energy_above_hull_meV_per_atom": 67, "band_gap_eV": 4.15, "gap_is_direct": false, "least_direct_gap_eV": 4.18, "density_g_per_cm3": 4.99, "volume_Å3_per_atom": 10.55, "magnetic_order": "antiferromagnetic", "kind_of_order_is_decided_in_this_method": true, "net_moment_μB_per_formula_unit": 0.0, "dimensions_of_bonding": 3, "is_polar": true, "nearest_neighbours_Å": {"Ge–O": 1.87, "Ni–O": 2.03, "Sc–O": 2.04}, "neighbours": {"Ni": "6 O (3 at 2.03 and 3 at 2.17 Å) [NiO₆ octahedron, angles 81 to 100°]", "Sc1": "6 O (3 at 2.04 and 3 at 2.20 Å) [ScO₆ octahedron, angles 77 to 108°]", "Sc2": "6 O (3 at 2.08 and 3 at 2.17 Å) [ScO₆ octahedron, angles 73 to 106°]", "Ge": "6 O (3 at 1.87 and 3 at 1.96 Å) [GeO₆ octahedron, angles 82 to 98°]", "O1": "1 Ge at 1.87 Å, 2 Sc at 2.08 and 2.20 Å and 1 Ni at 2.17 Å", "O2": "1 Ge at 1.96 Å, 1 Ni at 2.03 Å and 2 Sc at 2.04 and 2.17 Å"}, "shortest_distances_of_other_pairs_Å": {"Sc–Ge": 2.86, "Ni–Sc": 2.91, "Ni–Ge": 3.72, "Sc–Sc": 3.75}, "lowest_mixture_of_other_formulas": [{"formula": "Sc2GeO5", "space_group": "C2/c", "share_of_atoms": 0.4, "formation_energy_eV_per_atom": -3.211, "structure_is_from": "the Materials Project"}, {"formula": "Ni2GeO4", "space_group": "Fd-3m", "share_of_atoms": 0.35, "formation_energy_eV_per_atom": -1.587, "structure_is_from": "the Materials Project"}, {"formula": "Sc2O3", "space_group": "Ia-3", "share_of_atoms": 0.25, "formation_energy_eV_per_atom": -3.946, "structure_is_from": "the Materials Project"}], "energy_above_that_mixture_meV_per_atom": 67}, "structure": {"cell": {"a": 5.161, "c": 13.723}, "sites": [["Ni", "3a", 0, 0, 0], ["Sc", "3a", 0, 0, 0.2118], ["Sc", "3a", 0, 0, 0.713], ["Ge", "3a", 0, 0, 0.5048], ["O", "9b", -0.0001, 0.3719, 0.7711], ["O", "9b", 0.0153, 0.7204, 0.5978]], "relaxed_in": "r²SCAN+U (U = 2.4 eV on Ni)", "before_relaxation": {"source": "a calculated one from the Alexandria database", "space_group": "R3", "cell": {"a": 5.212, "c": 13.885}, "sites": [["Ni", "3a", 0, 0, 0], ["Sc", "3a", 0, 0, 0.2123], ["Sc", "3a", 0, 0, 0.7133], ["Ge", "3a", 0, 0, 0.5051], ["O", "9b", 0.0017, 0.371, 0.772], ["O", "9b", 0.0129, 0.7185, 0.5991]]}}, "notes_on_the_results": {"notes": ["Through its 6 O, Ni shares a face with 1 Sc, edges with 3 Sc, and corners with 3 Sc and 6 Ge. Through its 6 O, Sc1 shares a face with 1 Ni, edges with 3 Ge, and corners with 3 Ni and 6 Sc (Sc–O–Sc 122 to 127°). Through its 6 O, Sc2 shares a face with 1 Ge, edges with 3 Ni, and corners with 6 Sc (Sc–O–Sc 122 to 127°) and 3 Ge. Through its 6 O, Ge shares a face with 1 Sc, edges with 3 Sc, and corners with 6 Ni and 3 Sc.", "The formation energy is relative to Ni's fitted energy, hcp Sc (ferromagnetic in r²SCAN, unlike the real metal; the moments lower that metal by about 40 meV per Sc atom), diamond Ge and O₂'s fitted energy.", "Occupations of the d shells' natural orbitals, out of 1 for each spin, with U = 2.4 eV on Ni: Ni, majority 1.00 × 3, 0.99 × 2 and minority 0.99 × 3, 0.14 × 2."]}, "run_times": {"relaxation_and_ground_state": ["The learned potential PET-OMat, first guess at the structure, which DFT may not use (10 atoms): 16 s on 4 vCPUs (Intel Xeon).", "r²SCAN+U single point, 8 runs: from 9 s (10 atoms, 98 k-points, light settings) to 36 s (10 atoms, 7×7×7 k-mesh, spin-polarised) on 4 vCPUs (Intel Xeon), summing to 2.7 min.", "r²SCAN+U single point, 3 runs (20 atoms, spin-polarised): from 9 s (64 k-points, light settings) to 10 s (54 k-points, light settings) on 16 vCPUs (AMD EPYC), summing to 28 s.", "r²SCAN+U relaxation (10 atoms, 98 k-points, spin-polarised, 6 steps): 7 s on 16 vCPUs (AMD EPYC).", "r²SCAN+U single point with band energies, 3 runs (20 atoms, 196 k-points, spin-polarised): from 14 s (bands at 30 k-points) to 26 s (bands at 15 k-points) on 16 vCPUs, summing to 55 s.", "Together these used 36 vCPU-minutes."]}}